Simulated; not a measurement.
{"formula": "NbO2", "space_group": "I4_1/a", "property": "sound speeds, the Debye temperature, and rough estimates of the thermal conductivity", "method": {"name": "Christoffel's equation for sound, starting from the crystal as relaxed in r²SCAN+rVV10", "program": "dft", "run_in": "r²SCAN+rVV10", "by_quantity": ["Debye temperature, longitudinal speed of sound, transverse speed of sound: r²SCAN+rVV10, from the elastic constants"], "in_general": "The elastic constants, from strained cells in the ground state's own method, give the speeds and the Debye temperature. Cahill's model gives the conductivity of a glass, and Slack's formula a rough one for the crystal, with no scattering calculated and the anharmonicity guessed from Poisson's ratio. In our test on 51 measured crystals, with r²SCAN's elastic constants, Slack's was typically off by a factor of 2.6, either way. The ground state's own program gives the stresses. Our own scripts fit the elastic constants to them, and apply the published formulas."}, "structure": {"origin_choice": 2, "cell": {"a": 13.692, "c": 5.984}, "sites": [["Nb", "16f", 0.1138, 0.1242, 0.4736], ["Nb", "16f", 0.1252, 0.3843, 0.2209], ["O", "16f", 0.0126, 0.3741, -0.0108], ["O", "16f", 0.0263, 0.3758, 0.5037], ["O", "16f", 0.125, 0.024, 0.7484], ["O", "16f", 0.1251, 0.0126, 0.2572]], "relaxed_in": "r²SCAN+rVV10", "starting_structure": "a measured one from the Crystallography Open Database"}, "values": {"longitudinal_sound_speed_of_a_polycrystal_in_km/s": 7.84, "shear_sound_speed_of_a_polycrystal_in_km/s": 3.91, "Debye_mean_of_the_sound_speeds_in_km/s": 4.36, "highest_sound_speed_in_any_direction_in_km/s": 8.31, "lowest_sound_speed_in_any_direction_in_km/s": 2.95, "acoustic_impedance_of_a_polycrystal_in_MRayl": 46.4, "Debye_temperature_from_the_elastic_constants_in_K": 572, "least_lattice_thermal_conductivity_at_300_K_by_Cahill's_model_in_W/(m_K)": 1.3, "lattice_thermal_conductivity_at_300_K_by_Slack's_formula_in_W/(m_K)": 3.4}, "notes_on_the_results": {"notes": ["Sound, from the elastic constants by the DFT code's r²SCAN+rVV10: in a polycrystal 7.84 km/s lengthwise and 3.91 in shear, from a bulk modulus of 243 GPa, a shear modulus of 90.6 GPa and a density of 5.92 g/cm³. Its acoustic impedance is 46.4 MRayl.", "The three waves' speeds in km/s are 8.31, 3.92 and 2.95 along a; 8.23, 3.92 and 3.92 along c. Over all directions they range from 2.95 to 8.31.", "Debye temperature: 572 K, from a mean speed of 4.36 km/s, which is over the single crystal's directions and weights the slowest waves most.", "Cahill's model gives 1.30 W/(m K) at 300 K for the conductivity that its lattice would have as a glass, which is roughly the least that it could have.", "Slack's formula gives 3.4 W/(m K) at 300 K, for 48 atoms in the primitive cell and a Grüneisen parameter of 2.01, which is only guessed from Poisson's ratio, 0.33. No scattering of phonons was calculated."]}, "run_times": {"this_calculation": ["r²SCAN+rVV10 relaxation in a fixed cell for the elastic constants, 5 runs (48 atoms, 160 k-points): from 69 s (2 steps) to 13 min (9 steps) on 16 vCPUs, summing to 35 min.", "r²SCAN+rVV10 single point for the elastic constants (48 atoms, 160 k-points): 29 s on 16 vCPUs (AMD EPYC).", "Together these used 9.4 vCPU-hours."]}}